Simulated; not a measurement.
{"series": "A molecule breaks one of a surface atom's bonds (the etchant: HF; the surface: Si(100)-(2×1), with one H on each dimer atom; the site: 1; the bond: to *Si (a back bond); the atom's end groups: F₂; the atom's bonds to the solid: 2; the earlier steps: 1 × HF)", "what_changes": "the proton's relay", "about": "These values are gathered from the members' own records, and the series may have further members that aren't given here. A pair of members is compared in the methods that have both. The methods disagree on it if two put it in opposite orders, each by more than any stated margin, and it's otherwise too close to tell if one is within that margin. Signs are counted likewise. A percentage is null where the mean size is within the margin. Agreement between methods doesn't show that they're right.", "quantities": [{"quantity": "the barrier from the lowest earlier minimum on the surface to the saddle, in eV", "methods_and_checks": [{"for": ["HF"], "about": "Plane-wave PAW DFT on slabs in the DFT code, with no zero-point terms. A learned potential proposed the structures, r²SCAN+rVV10 converged them, and any other method is a single point on those. Where 17 saddles from the same search were set against experiments, mostly for small molecules on silicon and metals, r²SCAN+rVV10's energy from the gas was off by 0.38 eV on average (70% of their mean size), and too low in 16. Against seven measured activation energies of eliminations from silanes, halodisilanes and germanes in the gas, r²SCAN+rVV10 with zero-point terms was off by 0.18 eV on average (8%), and missed our mark on the changes between like reactions (0.28 eV off, or about 100% of their mean size). On those molecules ωB97M-V (7%) and CCSD(T) (5%) met our marks. The highest step of one atom's removal didn't predict the measured activation energies of eight whole etches of Si and SiO₂, and missed our mark. Three of those, all by halogens or their atoms, had a stage for which no path to a stable product was found, and the other five were off by 0.8 eV on average (about 80%). RPBE has no dispersion term, so can put a state that dispersion binds, as it does a large adsorbed molecule, far too high. The methods' agreement is therefore also counted without it."}, {"for": ["H₂O", "NH₃", "none"], "about": "Plane-wave PAW DFT on slabs in the DFT code, with no zero-point terms. A learned potential proposed the structures, r²SCAN+rVV10 converged them, and any other method is a single point on those. Where 17 saddles from the same search were set against experiments, mostly for small molecules on silicon and metals, r²SCAN+rVV10's energy from the gas was off by 0.38 eV on average (70% of their mean size), and too low in 16. Against seven measured activation energies of eliminations from silanes, halodisilanes and germanes in the gas, r²SCAN+rVV10 with zero-point terms was off by 0.18 eV on average (8%), and missed our mark on the changes between like reactions (0.28 eV off, or about 100% of their mean size). On those molecules ωB97M-V (7%) and CCSD(T) (5%) met our marks. The highest step of one atom's removal didn't predict the measured activation energies of eight whole etches of Si and SiO₂, and missed our mark. Three of those, all by halogens or their atoms, had a stage for which no path to a stable product was found, and the other five were off by 0.8 eV on average (about 80%). RPBE has no dispersion term, so can put a state that dispersion binds, as it does a large adsorbed molecule, far too high. The methods' agreement is therefore also counted without it. A value “on a cluster” is a hybrid's on the slab, corrected to the named method on a cluster that is cut from it, and so isn't independent of that hybrid's."}], "members": [{"member": "HF", "note": "Its own record lists a doubt.", "r²SCAN+rVV10": 1.53, "HSE06-D3(BJ)": 1.81, "rev-vdW-DF2": 1.48, "RPBE": 1.85, "ωB97M-V": 1.89}, {"member": "H₂O", "note": "Its own record lists a doubt.", "r²SCAN+rVV10": 1.21, "CCSD(T) on a cluster": 1.61, "HSE06-D3(BJ)": 1.41, "rev-vdW-DF2": 1.25, "RPBE": 1.46, "ωB97M-V": 1.48}, {"member": "NH₃", "note": "Its own record lists a doubt.", "r²SCAN+rVV10": 0.55, "CCSD(T) on a cluster": 0.69, "HSE06-D3(BJ)": 0.66, "rev-vdW-DF2": 0.65, "RPBE": 0.81, "ωB97M-V": 0.69}, {"member": "none", "note": "Its own record lists a doubt.", "r²SCAN+rVV10": 1.44, "CCSD(T) on a cluster": 1.87, "HSE06-D3(BJ)": 1.65, "rev-vdW-DF2": 1.45, "RPBE": 1.53, "ωB97M-V": 1.73}], "agreement": {"margin": 0.03, "all methods but RPBE and CCSD(T) on a cluster": {"on_each_member's_sign": {"agree": 4, "disagree": 0}, "on_each_pair's_order": {"agree": 5, "disagree": 0, "too_close_to_tell": 1}}, "all methods": {"on_each_member's_sign": {"agree": 4, "disagree": 0}, "on_each_pair's_order": {"agree": 5, "disagree": 0, "too_close_to_tell": 1}}, "HSE06-D3(BJ) against r²SCAN+rVV10": {"on_each_member's_sign": {"agree": 4, "disagree": 0}, "on_each_pair's_order": {"agree": 6, "disagree": 0}, "mean_difference": 0.2, "mean_absolute_difference_as_percent_of_the_mean_size": 16.9, "mean_absolute_difference_in_changes_between_members_as_percent_of_their_mean_size": 16.4}, "rev-vdW-DF2 against r²SCAN+rVV10": {"on_each_member's_sign": {"agree": 4, "disagree": 0}, "on_each_pair's_order": {"agree": 5, "disagree": 0, "too_close_to_tell": 1}, "mean_difference": 0.025, "mean_absolute_difference_as_percent_of_the_mean_size": 4.2, "mean_absolute_difference_in_changes_between_members_as_percent_of_their_mean_size": 15.1}, "ωB97M-V against r²SCAN+rVV10": {"on_each_member's_sign": {"agree": 4, "disagree": 0}, "on_each_pair's_order": {"agree": 6, "disagree": 0}, "mean_difference": 0.265, "mean_absolute_difference_as_percent_of_the_mean_size": 22.4, "mean_absolute_difference_in_changes_between_members_as_percent_of_their_mean_size": 21.5}, "RPBE against r²SCAN+rVV10": {"on_each_member's_sign": {"agree": 4, "disagree": 0}, "on_each_pair's_order": {"agree": 6, "disagree": 0}, "mean_difference": 0.23, "mean_absolute_difference_as_percent_of_the_mean_size": 19.5, "mean_absolute_difference_in_changes_between_members_as_percent_of_their_mean_size": 22.1}, "CCSD(T) on a cluster against r²SCAN+rVV10": {"on_each_member's_sign": {"agree": 3, "disagree": 0}, "on_each_pair's_order": {"agree": 3, "disagree": 0}, "mean_difference": 0.323, "mean_absolute_difference_as_percent_of_the_mean_size": 30.3, "mean_absolute_difference_in_changes_between_members_as_percent_of_their_mean_size": 32.6}}}, {"quantity": "the largest rise on the whole way from the reactants to the products, any desorption included, in eV", "methods_and_checks": [{"for": ["HF"], "about": "Plane-wave PAW DFT on slabs in the DFT code, with no zero-point terms. A learned potential proposed the structures, r²SCAN+rVV10 converged them, and any other method is a single point on those. Where 17 saddles from the same search were set against experiments, mostly for small molecules on silicon and metals, r²SCAN+rVV10's energy from the gas was off by 0.38 eV on average (70% of their mean size), and too low in 16. Against seven measured activation energies of eliminations from silanes, halodisilanes and germanes in the gas, r²SCAN+rVV10 with zero-point terms was off by 0.18 eV on average (8%), and missed our mark on the changes between like reactions (0.28 eV off, or about 100% of their mean size). On those molecules ωB97M-V (7%) and CCSD(T) (5%) met our marks. The highest step of one atom's removal didn't predict the measured activation energies of eight whole etches of Si and SiO₂, and missed our mark. Three of those, all by halogens or their atoms, had a stage for which no path to a stable product was found, and the other five were off by 0.8 eV on average (about 80%). RPBE has no dispersion term, so can put a state that dispersion binds, as it does a large adsorbed molecule, far too high. The methods' agreement is therefore also counted without it."}, {"for": ["H₂O", "NH₃", "none"], "about": "Plane-wave PAW DFT on slabs in the DFT code, with no zero-point terms. A learned potential proposed the structures, r²SCAN+rVV10 converged them, and any other method is a single point on those. Where 17 saddles from the same search were set against experiments, mostly for small molecules on silicon and metals, r²SCAN+rVV10's energy from the gas was off by 0.38 eV on average (70% of their mean size), and too low in 16. Against seven measured activation energies of eliminations from silanes, halodisilanes and germanes in the gas, r²SCAN+rVV10 with zero-point terms was off by 0.18 eV on average (8%), and missed our mark on the changes between like reactions (0.28 eV off, or about 100% of their mean size). On those molecules ωB97M-V (7%) and CCSD(T) (5%) met our marks. The highest step of one atom's removal didn't predict the measured activation energies of eight whole etches of Si and SiO₂, and missed our mark. Three of those, all by halogens or their atoms, had a stage for which no path to a stable product was found, and the other five were off by 0.8 eV on average (about 80%). RPBE has no dispersion term, so can put a state that dispersion binds, as it does a large adsorbed molecule, far too high. The methods' agreement is therefore also counted without it. A value “on a cluster” is a hybrid's on the slab, corrected to the named method on a cluster that is cut from it, and so isn't independent of that hybrid's."}], "members": [{"member": "HF", "note": "Its own record lists a doubt.", "r²SCAN+rVV10": 1.53, "HSE06-D3(BJ)": 1.81, "rev-vdW-DF2": 1.48, "RPBE": 1.85, "ωB97M-V": 1.89}, {"member": "H₂O", "note": "Its own record lists a doubt.", "r²SCAN+rVV10": 1.21, "CCSD(T) on a cluster": 1.61, "HSE06-D3(BJ)": 1.41, "rev-vdW-DF2": 1.25, "RPBE": 1.46, "ωB97M-V": 1.48}, {"member": "NH₃", "note": "Its own record lists a doubt.", "r²SCAN+rVV10": 0.55, "CCSD(T) on a cluster": 0.69, "HSE06-D3(BJ)": 0.66, "rev-vdW-DF2": 0.65, "RPBE": 0.81, "ωB97M-V": 0.69}, {"member": "none", "note": "Its own record lists a doubt.", "r²SCAN+rVV10": 1.44, "CCSD(T) on a cluster": 1.87, "HSE06-D3(BJ)": 1.65, "rev-vdW-DF2": 1.45, "RPBE": 1.53, "ωB97M-V": 1.73}], "agreement": {"margin": 0.03, "all methods but RPBE and CCSD(T) on a cluster": {"on_each_member's_sign": {"agree": 4, "disagree": 0}, "on_each_pair's_order": {"agree": 5, "disagree": 0, "too_close_to_tell": 1}}, "all methods": {"on_each_member's_sign": {"agree": 4, "disagree": 0}, "on_each_pair's_order": {"agree": 5, "disagree": 0, "too_close_to_tell": 1}}, "HSE06-D3(BJ) against r²SCAN+rVV10": {"on_each_member's_sign": {"agree": 4, "disagree": 0}, "on_each_pair's_order": {"agree": 6, "disagree": 0}, "mean_difference": 0.2, "mean_absolute_difference_as_percent_of_the_mean_size": 16.9, "mean_absolute_difference_in_changes_between_members_as_percent_of_their_mean_size": 16.4}, "rev-vdW-DF2 against r²SCAN+rVV10": {"on_each_member's_sign": {"agree": 4, "disagree": 0}, "on_each_pair's_order": {"agree": 5, "disagree": 0, "too_close_to_tell": 1}, "mean_difference": 0.025, "mean_absolute_difference_as_percent_of_the_mean_size": 4.2, "mean_absolute_difference_in_changes_between_members_as_percent_of_their_mean_size": 15.1}, "ωB97M-V against r²SCAN+rVV10": {"on_each_member's_sign": {"agree": 4, "disagree": 0}, "on_each_pair's_order": {"agree": 6, "disagree": 0}, "mean_difference": 0.265, "mean_absolute_difference_as_percent_of_the_mean_size": 22.4, "mean_absolute_difference_in_changes_between_members_as_percent_of_their_mean_size": 21.5}, "RPBE against r²SCAN+rVV10": {"on_each_member's_sign": {"agree": 4, "disagree": 0}, "on_each_pair's_order": {"agree": 6, "disagree": 0}, "mean_difference": 0.23, "mean_absolute_difference_as_percent_of_the_mean_size": 19.5, "mean_absolute_difference_in_changes_between_members_as_percent_of_their_mean_size": 22.1}, "CCSD(T) on a cluster against r²SCAN+rVV10": {"on_each_member's_sign": {"agree": 3, "disagree": 0}, "on_each_pair's_order": {"agree": 3, "disagree": 0}, "mean_difference": 0.323, "mean_absolute_difference_as_percent_of_the_mean_size": 30.3, "mean_absolute_difference_in_changes_between_members_as_percent_of_their_mean_size": 32.6}}}, {"quantity": "the saddle's energy from the gas, in eV", "methods_and_checks": [{"for": ["HF"], "about": "Plane-wave PAW DFT on slabs in the DFT code, with no zero-point terms. A learned potential proposed the structures, r²SCAN+rVV10 converged them, and any other method is a single point on those. Where 17 saddles from the same search were set against experiments, mostly for small molecules on silicon and metals, r²SCAN+rVV10's energy from the gas was off by 0.38 eV on average (70% of their mean size), and too low in 16. Against seven measured activation energies of eliminations from silanes, halodisilanes and germanes in the gas, r²SCAN+rVV10 with zero-point terms was off by 0.18 eV on average (8%), and missed our mark on the changes between like reactions (0.28 eV off, or about 100% of their mean size). On those molecules ωB97M-V (7%) and CCSD(T) (5%) met our marks. The highest step of one atom's removal didn't predict the measured activation energies of eight whole etches of Si and SiO₂, and missed our mark. Three of those, all by halogens or their atoms, had a stage for which no path to a stable product was found, and the other five were off by 0.8 eV on average (about 80%). RPBE has no dispersion term, so can put a state that dispersion binds, as it does a large adsorbed molecule, far too high. The methods' agreement is therefore also counted without it."}, {"for": ["H₂O", "NH₃", "none"], "about": "Plane-wave PAW DFT on slabs in the DFT code, with no zero-point terms. A learned potential proposed the structures, r²SCAN+rVV10 converged them, and any other method is a single point on those. Where 17 saddles from the same search were set against experiments, mostly for small molecules on silicon and metals, r²SCAN+rVV10's energy from the gas was off by 0.38 eV on average (70% of their mean size), and too low in 16. Against seven measured activation energies of eliminations from silanes, halodisilanes and germanes in the gas, r²SCAN+rVV10 with zero-point terms was off by 0.18 eV on average (8%), and missed our mark on the changes between like reactions (0.28 eV off, or about 100% of their mean size). On those molecules ωB97M-V (7%) and CCSD(T) (5%) met our marks. The highest step of one atom's removal didn't predict the measured activation energies of eight whole etches of Si and SiO₂, and missed our mark. Three of those, all by halogens or their atoms, had a stage for which no path to a stable product was found, and the other five were off by 0.8 eV on average (about 80%). RPBE has no dispersion term, so can put a state that dispersion binds, as it does a large adsorbed molecule, far too high. The methods' agreement is therefore also counted without it. A value “on a cluster” is a hybrid's on the slab, corrected to the named method on a cluster that is cut from it, and so isn't independent of that hybrid's."}], "members": [{"member": "HF", "note": "Its own record lists a doubt.", "r²SCAN+rVV10": 0.82, "HSE06-D3(BJ)": 1.21, "rev-vdW-DF2": 0.88, "RPBE": 1.68, "ωB97M-V": 1.24}, {"member": "H₂O", "note": "Its own record lists a doubt.", "r²SCAN+rVV10": 0.36, "CCSD(T) on a cluster": 0.86, "HSE06-D3(BJ)": 0.68, "rev-vdW-DF2": 0.51, "RPBE": 1.36, "ωB97M-V": 0.68}, {"member": "NH₃", "note": "Its own record lists a doubt.", "r²SCAN+rVV10": -0.49, "CCSD(T) on a cluster": -0.18, "HSE06-D3(BJ)": -0.24, "rev-vdW-DF2": -0.3, "RPBE": 0.52, "ωB97M-V": -0.27}, {"member": "none", "note": "Its own record lists a doubt.", "r²SCAN+rVV10": 1.14, "CCSD(T) on a cluster": 1.6, "HSE06-D3(BJ)": 1.4, "rev-vdW-DF2": 1.2, "RPBE": 1.55, "ωB97M-V": 1.45}], "agreement": {"margin": 0.03, "all methods but RPBE and CCSD(T) on a cluster": {"on_each_member's_sign": {"agree": 4, "disagree": 0}, "on_each_pair's_order": {"agree": 6, "disagree": 0}}, "all methods": {"on_each_member's_sign": {"agree": 3, "disagree": 1}, "on_each_pair's_order": {"agree": 5, "disagree": 1}}, "HSE06-D3(BJ) against r²SCAN+rVV10": {"on_each_member's_sign": {"agree": 4, "disagree": 0}, "on_each_pair's_order": {"agree": 6, "disagree": 0}, "mean_difference": 0.305, "mean_absolute_difference_as_percent_of_the_mean_size": 43.4, "mean_absolute_difference_in_changes_between_members_as_percent_of_their_mean_size": 9.0}, "rev-vdW-DF2 against r²SCAN+rVV10": {"on_each_member's_sign": {"agree": 4, "disagree": 0}, "on_each_pair's_order": {"agree": 6, "disagree": 0}, "mean_difference": 0.115, "mean_absolute_difference_as_percent_of_the_mean_size": 16.4, "mean_absolute_difference_in_changes_between_members_as_percent_of_their_mean_size": 9.0}, "ωB97M-V against r²SCAN+rVV10": {"on_each_member's_sign": {"agree": 4, "disagree": 0}, "on_each_pair's_order": {"agree": 6, "disagree": 0}, "mean_difference": 0.318, "mean_absolute_difference_as_percent_of_the_mean_size": 45.2, "mean_absolute_difference_in_changes_between_members_as_percent_of_their_mean_size": 11.4}, "RPBE against r²SCAN+rVV10": {"on_each_member's_sign": {"agree": 3, "disagree": 1}, "on_each_pair's_order": {"agree": 5, "disagree": 1}, "mean_difference": 0.82, "mean_absolute_difference_as_percent_of_the_mean_size": 116.7, "mean_absolute_difference_in_changes_between_members_as_percent_of_their_mean_size": 36.3}, "CCSD(T) on a cluster against r²SCAN+rVV10": {"on_each_member's_sign": {"agree": 3, "disagree": 0}, "on_each_pair's_order": {"agree": 3, "disagree": 0}, "mean_difference": 0.423, "mean_absolute_difference_as_percent_of_the_mean_size": 63.8, "mean_absolute_difference_in_changes_between_members_as_percent_of_their_mean_size": 11.7}}}, {"quantity": "the adsorption energy, in eV", "methods_and_checks": [{"for": ["HF"], "about": "Plane-wave PAW DFT on slabs in the DFT code, with no zero-point terms. A learned potential proposed the structures, r²SCAN+rVV10 converged them, and any other method is a single point on those. Where 17 saddles from the same search were set against experiments, mostly for small molecules on silicon and metals, r²SCAN+rVV10's energy from the gas was off by 0.38 eV on average (70% of their mean size), and too low in 16. Against seven measured activation energies of eliminations from silanes, halodisilanes and germanes in the gas, r²SCAN+rVV10 with zero-point terms was off by 0.18 eV on average (8%), and missed our mark on the changes between like reactions (0.28 eV off, or about 100% of their mean size). On those molecules ωB97M-V (7%) and CCSD(T) (5%) met our marks. The highest step of one atom's removal didn't predict the measured activation energies of eight whole etches of Si and SiO₂, and missed our mark. Three of those, all by halogens or their atoms, had a stage for which no path to a stable product was found, and the other five were off by 0.8 eV on average (about 80%). RPBE has no dispersion term, so can put a state that dispersion binds, as it does a large adsorbed molecule, far too high. The methods' agreement is therefore also counted without it."}, {"for": ["H₂O", "NH₃", "none"], "about": "Plane-wave PAW DFT on slabs in the DFT code, with no zero-point terms. A learned potential proposed the structures, r²SCAN+rVV10 converged them, and any other method is a single point on those. Where 17 saddles from the same search were set against experiments, mostly for small molecules on silicon and metals, r²SCAN+rVV10's energy from the gas was off by 0.38 eV on average (70% of their mean size), and too low in 16. Against seven measured activation energies of eliminations from silanes, halodisilanes and germanes in the gas, r²SCAN+rVV10 with zero-point terms was off by 0.18 eV on average (8%), and missed our mark on the changes between like reactions (0.28 eV off, or about 100% of their mean size). On those molecules ωB97M-V (7%) and CCSD(T) (5%) met our marks. The highest step of one atom's removal didn't predict the measured activation energies of eight whole etches of Si and SiO₂, and missed our mark. Three of those, all by halogens or their atoms, had a stage for which no path to a stable product was found, and the other five were off by 0.8 eV on average (about 80%). RPBE has no dispersion term, so can put a state that dispersion binds, as it does a large adsorbed molecule, far too high. The methods' agreement is therefore also counted without it. A value “on a cluster” is a hybrid's on the slab, corrected to the named method on a cluster that is cut from it, and so isn't independent of that hybrid's."}], "members": [{"member": "HF", "note": "Its own record lists a doubt.", "r²SCAN+rVV10": -0.71, "HSE06-D3(BJ)": -0.6, "rev-vdW-DF2": -0.61, "RPBE": -0.17, "ωB97M-V": -0.65}, {"member": "H₂O", "note": "Its own record lists a doubt.", "r²SCAN+rVV10": -0.85, "CCSD(T) on a cluster": -0.75, "HSE06-D3(BJ)": -0.73, "rev-vdW-DF2": -0.74, "RPBE": -0.1, "ωB97M-V": -0.8}, {"member": "NH₃", "note": "Its own record lists a doubt.", "r²SCAN+rVV10": -1.04, "CCSD(T) on a cluster": -0.87, "HSE06-D3(BJ)": -0.9, "rev-vdW-DF2": -0.95, "RPBE": -0.29, "ωB97M-V": -0.96}, {"member": "none", "note": "Its own record lists a doubt.", "r²SCAN+rVV10": -0.3, "CCSD(T) on a cluster": -0.26, "HSE06-D3(BJ)": -0.25, "rev-vdW-DF2": -0.25, "RPBE": 0.02, "ωB97M-V": -0.28}], "agreement": {"margin": 0.03, "all methods but RPBE and CCSD(T) on a cluster": {"on_each_member's_sign": {"agree": 4, "disagree": 0}, "on_each_pair's_order": {"agree": 6, "disagree": 0}}, "all methods": {"on_each_member's_sign": {"agree": 3, "disagree": 0, "too_close_to_tell": 1}, "on_each_pair's_order": {"agree": 5, "disagree": 1}}, "HSE06-D3(BJ) against r²SCAN+rVV10": {"on_each_member's_sign": {"agree": 4, "disagree": 0}, "on_each_pair's_order": {"agree": 6, "disagree": 0}, "mean_difference": 0.105, "mean_absolute_difference_as_percent_of_the_mean_size": 14.5, "mean_absolute_difference_in_changes_between_members_as_percent_of_their_mean_size": 11.9}, "rev-vdW-DF2 against r²SCAN+rVV10": {"on_each_member's_sign": {"agree": 4, "disagree": 0}, "on_each_pair's_order": {"agree": 6, "disagree": 0}, "mean_difference": 0.0875, "mean_absolute_difference_as_percent_of_the_mean_size": 12.1, "mean_absolute_difference_in_changes_between_members_as_percent_of_their_mean_size": 8.1}, "ωB97M-V against r²SCAN+rVV10": {"on_each_member's_sign": {"agree": 4, "disagree": 0}, "on_each_pair's_order": {"agree": 6, "disagree": 0}, "mean_difference": 0.0525, "mean_absolute_difference_as_percent_of_the_mean_size": 7.2, "mean_absolute_difference_in_changes_between_members_as_percent_of_their_mean_size": 8.1}, "RPBE against r²SCAN+rVV10": {"on_each_member's_sign": {"agree": 3, "disagree": 0, "too_close_to_tell": 1}, "on_each_pair's_order": {"agree": 5, "disagree": 1}, "mean_difference": 0.59, "mean_absolute_difference_as_percent_of_the_mean_size": 81.4, "mean_absolute_difference_in_changes_between_members_as_percent_of_their_mean_size": 63.6}, "CCSD(T) on a cluster against r²SCAN+rVV10": {"on_each_member's_sign": {"agree": 3, "disagree": 0}, "on_each_pair's_order": {"agree": 3, "disagree": 0}, "mean_difference": 0.103, "mean_absolute_difference_as_percent_of_the_mean_size": 14.2, "mean_absolute_difference_in_changes_between_members_as_percent_of_their_mean_size": 17.6}}}, {"quantity": "the reaction energy, in eV", "methods_and_checks": [{"for": ["HF"], "about": "Plane-wave PAW DFT on slabs in the DFT code, with no zero-point terms. A learned potential proposed the structures, r²SCAN+rVV10 converged them, and any other method is a single point on those. Where 17 saddles from the same search were set against experiments, mostly for small molecules on silicon and metals, r²SCAN+rVV10's energy from the gas was off by 0.38 eV on average (70% of their mean size), and too low in 16. Against seven measured activation energies of eliminations from silanes, halodisilanes and germanes in the gas, r²SCAN+rVV10 with zero-point terms was off by 0.18 eV on average (8%), and missed our mark on the changes between like reactions (0.28 eV off, or about 100% of their mean size). On those molecules ωB97M-V (7%) and CCSD(T) (5%) met our marks. The highest step of one atom's removal didn't predict the measured activation energies of eight whole etches of Si and SiO₂, and missed our mark. Three of those, all by halogens or their atoms, had a stage for which no path to a stable product was found, and the other five were off by 0.8 eV on average (about 80%). RPBE has no dispersion term, so can put a state that dispersion binds, as it does a large adsorbed molecule, far too high. The methods' agreement is therefore also counted without it. A relay comes back unchanged, so it can't change this energy. Any differences here only show which forms of the surface and the product each case's search found."}, {"for": ["H₂O", "NH₃", "none"], "about": "Plane-wave PAW DFT on slabs in the DFT code, with no zero-point terms. A learned potential proposed the structures, r²SCAN+rVV10 converged them, and any other method is a single point on those. Where 17 saddles from the same search were set against experiments, mostly for small molecules on silicon and metals, r²SCAN+rVV10's energy from the gas was off by 0.38 eV on average (70% of their mean size), and too low in 16. Against seven measured activation energies of eliminations from silanes, halodisilanes and germanes in the gas, r²SCAN+rVV10 with zero-point terms was off by 0.18 eV on average (8%), and missed our mark on the changes between like reactions (0.28 eV off, or about 100% of their mean size). On those molecules ωB97M-V (7%) and CCSD(T) (5%) met our marks. The highest step of one atom's removal didn't predict the measured activation energies of eight whole etches of Si and SiO₂, and missed our mark. Three of those, all by halogens or their atoms, had a stage for which no path to a stable product was found, and the other five were off by 0.8 eV on average (about 80%). RPBE has no dispersion term, so can put a state that dispersion binds, as it does a large adsorbed molecule, far too high. The methods' agreement is therefore also counted without it. A value “on a cluster” is a hybrid's on the slab, corrected to the named method on a cluster that is cut from it, and so isn't independent of that hybrid's. A relay comes back unchanged, so it can't change this energy. Any differences here only show which forms of the surface and the product each case's search found."}], "members": [{"member": "HF", "note": "Its own record lists a doubt.", "r²SCAN+rVV10": -1.29, "HSE06-D3(BJ)": -1.06, "rev-vdW-DF2": -1.11, "RPBE": -0.73, "ωB97M-V": -1.32}, {"member": "H₂O", "note": "Its own record lists a doubt.", "r²SCAN+rVV10": -1.29, "CCSD(T) on a cluster": -1.27, "HSE06-D3(BJ)": -1.06, "rev-vdW-DF2": -1.11, "RPBE": -0.73, "ωB97M-V": -1.32}, {"member": "NH₃", "note": "Its own record lists a doubt.", "r²SCAN+rVV10": -1.29, "CCSD(T) on a cluster": -1.27, "HSE06-D3(BJ)": -1.06, "rev-vdW-DF2": -1.11, "RPBE": -0.74, "ωB97M-V": -1.32}, {"member": "none", "note": "Its own record lists a doubt.", "r²SCAN+rVV10": -1.29, "CCSD(T) on a cluster": -1.27, "HSE06-D3(BJ)": -1.06, "rev-vdW-DF2": -1.11, "RPBE": -0.74, "ωB97M-V": -1.32}], "agreement": {"margin": 0.03, "all methods but RPBE and CCSD(T) on a cluster": {"on_each_member's_sign": {"agree": 4, "disagree": 0}, "on_each_pair's_order": {"agree": 0, "disagree": 0, "too_close_to_tell": 6}}, "all methods": {"on_each_member's_sign": {"agree": 4, "disagree": 0}, "on_each_pair's_order": {"agree": 0, "disagree": 0, "too_close_to_tell": 6}}, "HSE06-D3(BJ) against r²SCAN+rVV10": {"on_each_member's_sign": {"agree": 4, "disagree": 0}, "on_each_pair's_order": {"agree": 0, "disagree": 0, "too_close_to_tell": 6}, "mean_difference": 0.23, "mean_absolute_difference_as_percent_of_the_mean_size": 17.8, "mean_absolute_difference_in_changes_between_members_as_percent_of_their_mean_size": null}, "rev-vdW-DF2 against r²SCAN+rVV10": {"on_each_member's_sign": {"agree": 4, "disagree": 0}, "on_each_pair's_order": {"agree": 0, "disagree": 0, "too_close_to_tell": 6}, "mean_difference": 0.18, "mean_absolute_difference_as_percent_of_the_mean_size": 14.0, "mean_absolute_difference_in_changes_between_members_as_percent_of_their_mean_size": null}, "ωB97M-V against r²SCAN+rVV10": {"on_each_member's_sign": {"agree": 4, "disagree": 0}, "on_each_pair's_order": {"agree": 0, "disagree": 0, "too_close_to_tell": 6}, "mean_difference": -0.03, "mean_absolute_difference_as_percent_of_the_mean_size": 2.3, "mean_absolute_difference_in_changes_between_members_as_percent_of_their_mean_size": null}, "RPBE against r²SCAN+rVV10": {"on_each_member's_sign": {"agree": 4, "disagree": 0}, "on_each_pair's_order": {"agree": 0, "disagree": 0, "too_close_to_tell": 6}, "mean_difference": 0.555, "mean_absolute_difference_as_percent_of_the_mean_size": 43.0, "mean_absolute_difference_in_changes_between_members_as_percent_of_their_mean_size": null}, "CCSD(T) on a cluster against r²SCAN+rVV10": {"on_each_member's_sign": {"agree": 3, "disagree": 0}, "on_each_pair's_order": {"agree": 0, "disagree": 0, "too_close_to_tell": 3}, "mean_difference": 0.02, "mean_absolute_difference_as_percent_of_the_mean_size": 1.6, "mean_absolute_difference_in_changes_between_members_as_percent_of_their_mean_size": null}}}]}